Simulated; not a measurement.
{"formula": "ScMgPt5Si2", "space_group": "P4/mmm", "property": "Bader charges", "method": {"name": "r²SCAN, with Bader's analysis of the density", "program": "our DFT code", "known_error": "In our tests on over 100 crystals, our DFT code's and VASP's mean charges of an element differed by 0.01 e in the median, and by about 0.3 e at most, in perchlorates, where our DFT code's match a calculation with all the electrons."}, "notes": ["Sites are numbered by element in the order of the structure's list, and are given only where an element's atoms differ by 0.05 e or more.", "A Bader charge is not an oxidation state: in a salt it's usually smaller, and in an alloy it also counts how the atoms share the space.", "Our own script averages the atoms' charges, and gives any maximum of the density on a bond between two like atoms of a non-metal or metalloid to those atoms.", "Electrons between the atoms, as in an electride, count as an atom's unless the density has a maximum there.", "The values leave out spin–orbit coupling."], "values": {"mean_charges_e": {"Sc": 1.74, "Mg": 1.66, "Pt": -1.08, "Si": 0.99}, "charges_of_unlike_sites_e": {"Pt1": -0.71, "Pt2": -1.17}, "mean_basin_volumes_Å3": {"Sc": 11.1, "Mg": 5.2, "Pt": 20.7, "Si": 11.1}}, "structure": {"cell": {"a": 4.015, "c": 8.793}, "sites": [["Sc", "1a", 0, 0, 0], ["Mg", "1b", 0, 0, 0.5], ["Pt", "1d", 0.5, 0.5, 0.5], ["Pt", "4i", 0, 0.5, 0.2696], ["Si", "2h", 0.5, 0.5, 0.1297]], "relaxed_in": "r²SCAN", "starting_structure": "a calculated one from the Alexandria database"}, "ground_state": {"method": "r²SCAN", "program": "our DFT code", "energy_above_hull_meV_per_atom": 76, "magnetic_order": "none"}, "run_times": {"this_property": ["Our DFT code, r²SCAN single point with Bader charges (9 atoms, 576 k-points): 45 s on 4 vCPUs (AMD EPYC)."]}}